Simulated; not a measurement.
{"formula": "CsV2TeO8", "space_group": "P-3", "property": "Bader charges", "method": {"name": "r²SCAN, with Bader's analysis of the density", "program": "our DFT code", "known_error": "In our tests on over 100 crystals, our DFT code's and VASP's mean charges of an element differed by 0.01 e in the median, and by about 0.3 e at most, in perchlorates, where our DFT code's match a calculation with all the electrons."}, "notes": ["Sites are numbered by element in the order of the structure's list, and are given only where an element's atoms differ by 0.05 e or more.", "A Bader charge is not an oxidation state: in a salt it's usually smaller, and in an alloy it also counts how the atoms share the space.", "Our own script averages the atoms' charges, and gives any maximum of the density on a bond between two like atoms of a non-metal or metalloid to those atoms.", "Electrons between the atoms, as in an electride, count as an atom's unless the density has a maximum there.", "The values leave out spin–orbit coupling."], "values": {"mean_charges_e": {"Cs": 0.92, "V": 2.24, "Te": 3.16, "O": -1.07}, "charges_of_unlike_sites_e": {"O1": -0.91, "O2": -1.13}, "mean_basin_volumes_Å3": {"Cs": 36.2, "V": 8.0, "Te": 9.8, "O": 17.4}}, "structure": {"cell": {"a": 5.341, "c": 8.516}, "sites": [["Cs", "1a", 0, 0, 0], ["V", "2d", "1/3", "2/3", 0.2995], ["Te", "1b", 0, 0, 0.5], ["O", "2d", "1/3", "2/3", 0.1102], ["O", "6g", 0.0559, 0.326, 0.3636]], "relaxed_in": "r²SCAN", "starting_structure": "a calculated one from the Alexandria database"}, "ground_state": {"method": "r²SCAN", "program": "our DFT code", "energy_above_hull_meV_per_atom": 63, "magnetic_order": "none"}, "notes_on_the_results": {"notes": ["The basins leave out 4% of the cell, where the density is under 0.001 electrons per bohr³.", "The remaining notes are on the crystal's structure and ground state.", "The ground state's Fermi level lies about 0.2 eV above a gap of about 2.4 eV, with 1 electron between them for every 12 atoms, and about 0.6 eV below a gap of about 0.6 eV, with 1 hole between them for every 12 atoms."]}, "run_times": {"this_property": ["Our DFT code, r²SCAN single point with Bader charges (12 atoms, 450 k-points): 8 s on 16 vCPUs (Intel Xeon)."]}}